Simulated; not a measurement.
{"formula": "Li3MnCr2S6", "space_group": "C2/m", "property": "band gap", "method": {"name": "HSE06, without phonons or spin–orbit coupling", "program": "dft", "known_error": "In our tests on 44 magnetic insulators of 3d metals, HSE06 missed the measured gap, mostly an edge of absorption, by 0.7 eV on average, and was usually too wide."}, "notes": ["The least direct gap is taken within one spin.", "HSE06's band edges were sought on its k-mesh, at points where the ground state's bands lie at or near their edges, and where its own levels pointed to a narrower gap. So a place that symmetry doesn't fix is usually taken from those bands, and is only rough.", "HSE06 can open a false gap in a magnetic chalcogenide, pnictide or intermetallic compound of V, Cr, Fe, Co or Ni that is really a metal, or make a real gap far too wide: in one of our tests three times the measured one.", "Coordinates of k are in the reciprocal axes of the conventional cell.", "The remaining notes are on the crystal's structure and ground state.", "r²SCAN can choose the wrong magnetic order, or give one to a crystal that really has none."], "caution": "The crystal's structure or ground state is in some doubt; see the notes after the results.", "structure": {"cell": {"a": 6.161, "b": 10.478, "c": 6.338, "beta": 109.55}, "sites": [["Li", "2a", 0, 0, 0], ["Li", "4g", 0, 0.3406, 0], ["Mn", "2d", 0, 0.5, 0.5], ["Cr", "4h", 0, 0.1655, 0.5], ["S", "4i", 0.2285, 0, 0.7369], ["S", "8j", 0.2407, 0.3338, 0.7182]], "relaxed_in": "r²SCAN", "starting_structure": "a calculated one from the Alexandria database"}, "values": {"band_gap_eV": 0.78, "gap_type": "indirect", "valence_top_at": "near k = (0.35, 1, −0.01)", "conduction_bottom_at": "near k = (0.25, 0.61, 0.26)", "least_direct_gap_eV": 0.91, "least_direct_gap_at": "near k = (0.33, 0.73, 0.2)"}, "ground_state": {"method": "r²SCAN", "program": "dft", "energy_above_hull_meV_per_atom": 24, "band_gap_eV": 0.08, "magnetic_order": "ferromagnetic", "kind_of_order_is_decided_in_this_method": false}, "notes_on_the_results": {"notes": ["Both edges belong to the majority spin.", "The remaining notes are on the crystal's structure and ground state.", "The magnetic order is undecided, since the lowest states are too close to rank with confidence.", "The gap depends on the order: in r²SCAN and on the same k-points, another state, with opposed spins and no net moment, has a gap that is 0.31 eV wider.", "Calculated moments can open a gap as narrow as this crystal's in one that is really a metal, as r²SCAN's do in TaSe₂, though a real gap may also be wider."]}, "run_times": {"this_property": ["HSE06 single point with band energies, 4 runs (12 atoms, 36 k-points, spin-polarised): from 14 s to 29 s (both of those: bands at 6 k-points) on 16 vCPUs, summing to 83 s.", "PBEsol+U single point, 6 runs (12 atoms, 18 k-points, spin-polarised): 8 to 16 s each on 4 vCPUs (Intel Xeon), summing to 69 s.", "PBEsol+U search for the lowest filling of the orbitals (12 atoms, 18 k-points, spin-polarised, light settings): 14 s on 4 vCPUs (Intel Xeon).", "Together these used 28 vCPU-minutes."]}}